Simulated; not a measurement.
{"formula": "AgAlSnSe4", "space_group": "I-4", "property": "Seebeck coefficient against doping and temperature", "of": {"carriers": "holes"}, "method": {"name": "Boltzmann equation at a constant relaxation time, on HSE06's bands with spin–orbit coupling, as our own script fitted them to its levels and r²SCAN's", "program": "The DFT code and BoltzTraP2 26.3.1", "known_error": "In our only tests with gaps over 1 eV in r²SCAN, on three oxides and TiCoSb, whose gaps reach 2.2 eV, it fell short of all 14 measured coefficients, typically by a third."}, "notes": ["BoltzTraP2 interpolated the bands from 135 k-points that symmetry leaves distinct, and misses further points near the edges by about 3 meV.", "Each mass is that of one parabolic band with as many holes and the same conductivity or Seebeck coefficient.", "The values without an axis are for grains of all orientations side by side.", "While one sign of carrier conducts, the coefficient depends on how the relaxation time changes with energy, and not on its length. The second set of values has scattering in proportion to the density of states, which in doped crystals missed measurements by more, nearly always falling short, and sometimes had the wrong sign.", "Doping only moves the Fermi level in the static crystal's bands, which is crude at 10²¹ per cm³. Phonon drag and polarons are left out, and whether the crystal can be so doped or so heated isn't calculated.", "The remaining notes are on the crystal's structure and ground state.", "r²SCAN+rVV10 puts Cu's and Ag's filled d levels too high, so such a compound's gap is typically 0.6 to 1.1 eV too narrow, and can close."], "caution": "Some of these results are doubtful; see the notes after them.", "values": {"net_doping_per_cm3": [1e+18, 1e+19, 1e+20, 1e+21], "seebeck_coefficient_microvolt_per_K": {"300 K": [423, 242, 135, 103], "600 K": [640, 445, 276, 153], "900 K": [746, 548, 356, 186]}, "seebeck_coefficient_with_scattering_by_density_of_states_microvolt_per_K": {"300 K": [319, 135, 18, -12], "600 K": [469, 274, 101, 6], "900 K": [575, 378, 188, 46]}, "seebeck_coefficient_by_axis_microvolt_per_K": {"a": {"300 K": [416, 235, 132, 101], "600 K": [633, 439, 271, 149], "900 K": [740, 542, 351, 182]}, "c": {"300 K": [447, 264, 140, 108], "600 K": [658, 463, 289, 162], "900 K": [760, 562, 369, 197]}}, "conductivity_over_relaxation_time_1e18_per_ohm_m_s": {"300 K": [0.042, 0.38, 2.7, 18], "600 K": [0.023, 0.23, 2.0, 15], "900 K": [0.015, 0.15, 1.5, 12]}, "conductivity_over_relaxation_time_by_axis_1e18_per_ohm_m_s": {"a": {"300 K": [0.049, 0.44, 2.9, 20], "600 K": [0.025, 0.25, 2.2, 16], "900 K": [0.016, 0.16, 1.6, 13]}, "c": {"300 K": [0.028, 0.27, 2.2, 16], "600 K": [0.018, 0.18, 1.7, 13], "900 K": [0.013, 0.13, 1.3, 11]}}, "fermi_level_below_the_valence_band_top_eV": {"300 K": [-0.06, 0.01, 0.09, 0.22], "600 K": [-0.22, -0.1, 0.03, 0.18], "900 K": [-0.43, -0.25, -0.07, 0.13]}, "conductivity_mass_in_electron_masses": {"300 K": [0.67, 0.73, 1.0, 1.5], "600 K": [1.2, 1.2, 1.4, 1.9], "900 K": [1.9, 1.9, 1.9, 2.3]}, "seebeck_mass_in_electron_masses": {"300 K": [0.58, 0.63, 1.1, 3.7], "600 K": [1.6, 1.6, 1.9, 3.1], "900 K": [2.3, 2.4, 2.5, 2.8]}, "highest_power_factor_over_relaxation_time_1e10_W_per_m_K2_s": {"300 K": 20, "600 K": 35, "900 K": 42}, "doping_at_that_power_factor_per_cm3": {"300 K": 1e+21, "600 K": 1e+21, "900 K": 1e+21}, "seebeck_coefficient_at_that_power_factor_microvolt_per_K": {"300 K": 103, "600 K": 153, "900 K": 186}, "gap_of_these_bands_eV": 1.97}, "structure": {"cell": {"a": 5.907, "c": 10.712}, "sites": [["Ag", "2a", 0, 0, 0], ["Al", "2c", 0, 0.5, 0.25], ["Sn", "2b", 0, 0, 0.5], ["Se", "8g", 0.2465, 0.2402, 0.3563]], "relaxed_in": "r²SCAN+rVV10", "starting_structure": "a calculated one from the Materials Project"}, "ground_state": {"method": "r²SCAN+rVV10", "program": "dft", "energy_above_hull_meV_per_atom": 14, "magnetic_order": "none"}, "notes_on_the_results": {"notes": ["The bands are r²SCAN's, corrected by a fit to HSE06's own levels at 36 k-points. Near the edges the fit misses a point that is left out of it by about 3 meV, on average.", "The bands have a gap of 1.97 eV, against a gap of 1.49 eV in r²SCAN with spin–orbit coupling.", "Within 0.3 eV of their top, the valence bands have maxima at Γ (one valley) and at Γ (one valley, 0.15 eV lower).", "The highest power factor is sought among the dopings of 10¹⁷ to 10²¹ per cm³ that give the coefficient the carriers' own sign, and leave the Fermi level within 0.5 eV of the gap. At 300, 600 and 900 K it is still rising at one of those limits."]}, "run_times": {"this_property": ["r²SCAN single point, 2 runs (7 atoms): 7 s (4×4×4 k-mesh) and 19 s (200 k-points) on 4 vCPUs (Intel Xeon).", "r²SCAN single point with band energies, 2 runs (7 atoms, 4×4×4 k-mesh): 6 s (bands at 3 k-points) and 59 s (bands at 62 k-points) on 4 vCPUs (AMD EPYC).", "r²SCAN+SOC single point with band energies, 3 runs (7 atoms, 4×4×4 k-mesh): from 11 s (bands at 30 k-points) to 43 s (bands at 132 k-points) on 16 vCPUs, summing to 72 s.", "r²SCAN+SOC single point with band energies, 3 runs (7 atoms, 4×4×4 k-mesh): from 29 s (bands at 3 k-points) to 33 s (bands at 4 k-points) on 4 vCPUs (Intel Xeon), summing to 95 s.", "Gaussian-process model of a hybrid's correction to the bands, 3 runs: 1 to 2 s each on 4 vCPUs (AMD EPYC), summing to 4 s.", "HSE06+SOC single point with band energies, 2 runs (7 atoms, 3×3×3 k-mesh, light settings): 2.7 min (bands at 12 k-points) and 5.0 min (bands at 18 k-points) on 16 vCPUs (Intel Xeon).", "BoltzTraP2, band interpolation and Boltzmann transport (7 atoms, 10 bands, 135 irreducible k-points): 9 s on 4 vCPUs (AMD EPYC).", "BoltzTraP2, band interpolation and search for valleys (7 atoms, 10 bands, 135 irreducible k-points): 7 s on 4 vCPUs (AMD EPYC).", "Together these used 2.6 vCPU-hours."]}}